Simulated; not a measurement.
{"formula": "Pt5SiSb", "space_group": "P4/mmm", "property": "orbital make-up of the electronic states", "method": {"name": "r²SCAN, with Löwdin's projections of the states", "program": "our DFT code", "known_error": "In our tests on 61 crystals, our DFT code and VASP agreed within 0.05 eV on a centre and 1 point on a share nine times in ten, but another choice of orbitals often changes a share by 10 to 60% of itself, and typically moves a centre by 0.1 eV, or by 0.3 for an early metal's d and 0.7 for a metal's p."}, "notes": ["Our DFT code projects the states on free atoms' orbitals, made orthogonal by Löwdin's method, and our own script averages over energy, so counts and shares are approximate.", "A shell's centre is the mean energy of the middle 80% of its filled states, over all its element's atoms, and its marks are the means around their 10% and 90% points. Its count includes its share of the bonds, so a formally empty shell has one too.", "Energies are from the Fermi level, and states are counted down to −12 eV, or −17 for Si 3p, Sb 5s and Sb 5p. A shell may have gaps between its marks, so its centre is a mean and needn't be a level. Weight in a distant band can pull a mark far out, and the centre too.", "Densities of states are of both spins, and are converged to about 5%, except beside narrow peaks and in dips. Those at the Fermi level are averaged over about 0.1 eV, so beside a steep edge they take in its tail.", "The rest of the states lies in shells that aren't named, such as most elements' outer s, or in no orbital, as between the atoms. Most metals' empty p shells aren't projected on, so their neighbours' counts and shares take in part of that weight.", "These states are calculated without spin–orbit coupling, which would split Pt 5d and Sb 5p."], "caution": "The crystal's structure or ground state is in some doubt; see the notes after the results.", "values": {"filled_shells": {"Pt 5d": {"electrons_per_atom": 9.1, "centre_eV": -3.83, "lower_mark_eV": -6.5, "upper_mark_eV": -1.6}, "Si 3p": {"electrons_per_atom": 2.8, "centre_eV": -5.56, "lower_mark_eV": -7.9, "upper_mark_eV": -1.9}, "Sb 5s": {"electrons_per_atom": 1.7, "centre_eV": -10.45, "lower_mark_eV": -12.6, "upper_mark_eV": -2.1}, "Sb 5p": {"electrons_per_atom": 3.1, "centre_eV": -5.72, "lower_mark_eV": -8.0, "upper_mark_eV": -1.5}}, "states_at_the_fermi_level_per_eV_per_atom": 0.43, "mean_states_per_eV_per_atom_in_ranges_from_the_fermi_level": {"−1.5 to 0 eV": 0.42, "−0.3 to 0 eV": 0.35, "0 to 0.3 eV": 0.52, "0 to 1.5 eV": 0.42}, "shares_at_the_fermi_level_percent": {"Pt 5d": 59, "Sb 5p": 18, "Sb 5s": 3, "Si 3p": 2, "the rest": 18}, "states_at_the_fermi_level_per_eV_per_atom_of_its_element": {"Pt 5d": 0.36, "Si 3p": 0.072, "Sb 5s": 0.079, "Sb 5p": 0.54}}, "structure": {"cell": {"a": 3.959, "c": 7.205}, "sites": [["Pt", "1a", 0, 0, 0], ["Pt", "4i", 0, 0.5, 0.2998], ["Si", "1b", 0, 0, 0.5], ["Sb", "1c", 0.5, 0.5, 0]], "relaxed_in": "r²SCAN", "starting_structure": "a calculated one from the Materials Project"}, "ground_state": {"method": "r²SCAN", "program": "our DFT code", "energy_above_hull_meV_per_atom": 58, "magnetic_order": "none"}, "notes_on_the_results": {"notes": ["Within 1.5 eV of the Fermi level the density of states, per eV and atom and averaged over about 0.1 eV, is highest (1.01) at −1.40 eV. Within 1.5 eV of the Fermi level it is lowest (0.16) at −0.55 eV.", "The remaining notes are on the crystal's structure and ground state.", "Learned potentials relaxed some other structures of this formula and put them higher, and DFT didn't calculate them, so one may still be lower."]}, "run_times": {"this_property": ["Our DFT code, r²SCAN single point with density of states (7 atoms, 405 k-points, 2,601-point k-mesh for the density of states): 37 s on 4 vCPUs (AMD EPYC)."]}}